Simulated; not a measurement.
{"formula": "SrAg2F6", "space_group": "P2_1/m", "property": "effective masses", "method": {"name": "r²SCAN without spin–orbit coupling or phonons, as the bare bands' conductivity masses, averaged over each edge's carriers at 300 K", "program": "The DFT code and BoltzTraP2 26.3.1"}, "notes": ["A carrier's mass is the harmonic mean over directions.", "The distance to the next band is the least at one k-point, among the states within 0.1 eV of the edge.", "The moments are held in their order, which a real crystal may have lost at 300 K. Another order, even of nearly the same energy, can halve or double a heavy mass.", "Values are capped at 50 mₑ. A heavier mass is only rough, and the interpolation's noise can make it far too light.", "Coordinates of k are in the reciprocal axes of the conventional cell.", "The remaining notes are on the crystal's structure and ground state.", "r²SCAN can choose the wrong magnetic order, or give one to a crystal that really has none."], "caution": "Some of these results are doubtful; see the notes after them.", "values": {"electron_mass_mₑ": 12, "electron_masses_by_direction_mₑ": {"along b": 6.0, "along a": 11, "normal to the ab plane": "over 50"}, "electron_density_of_states_mass_mₑ": 14, "effective_density_of_conduction_states_at_300_K_per_cm3": 1.3e+21, "conduction_bottom_at": "zone-boundary point k = (0.5, 0, 0)", "distance_to_the_next_conduction_band_of_its_spin_eV": 0.0, "hole_mass_mₑ": 11, "hole_masses_by_direction_mₑ": {"at 11° from the normal to the bc plane": 5.2, "along b": 20, "at 11° from c": 26}, "hole_density_of_states_mass_mₑ": 11, "effective_density_of_valence_states_at_300_K_per_cm3": 9e+20, "valence_top_at": "zone-boundary point k = (0, 0, 0.5)", "distance_to_the_next_valence_band_of_its_spin_eV": 0.0}, "structure": {"cell": {"a": 4.004, "b": 11.922, "c": 5.651, "beta": 98.4}, "sites": [["Ag", "4f", 0.2285, 0.0891, 0.2034], ["Sr", "2e", 0.7296, 0.25, 0.6839], ["F", "2e", 0.1778, 0.25, 0.3936], ["F", "2e", 0.2754, 0.25, 0.9208], ["F", "4f", 0.2196, 0.5781, 0.0529], ["F", "4f", 0.313, 0.5839, 0.5793]], "relaxed_in": "r²SCAN", "starting_structure": "a calculated one from the Alexandria database"}, "ground_state": {"method": "r²SCAN", "program": "dft", "energy_above_hull_meV_per_atom": 66, "magnetic_order": "antiferromagnetic"}, "notes_on_the_results": {"notes": ["Electrons, whose edge lies at the zone-boundary point k = (0.5, 0, 0): 5.98 mₑ along b, 11.4 along a and 440 normal to the ab plane, with a harmonic mean of 11.7. Their density-of-states mass, with all bands and valleys, is 13.6 mₑ. At the edge's own wavevector, the next band of its spin lies 0.13 eV higher. Among the states within 0.1 eV of the edge, that vertical distance falls to zero.", "HSE06 puts the conduction bottom at zone-boundary point k = (0.5, 0, −0.5), so the electrons' masses may differ from these.", "The gap of these bands, 1.10 eV, is well under HSE06's, 2.88, so their edges may be other states than the real ones, or have other shapes.", "The remaining notes are on the crystal's structure and ground state.", "The crystal's relaxation began in space group P-31m with 9 atoms in the primitive cell, and didn't keep that symmetry.", "Against the structure on which the magnetic orders were first compared, the lowest one's relaxation strains the crystal by up to 36.2% and shifts atoms by up to 1.29 Å.", "Without a U, the gap in r²SCAN of a compound with moments on an open d shell can be several times too narrow."], "on_the_method": {"known_error": "We have no test on magnets or on bands as narrow as its electrons' and holes', whose masses depend strongly on the functional, and whose real carriers often hop as small polarons."}}, "run_times": {"this_property": ["r²SCAN single point with band energies, 6 runs (18 atoms, 140 k-points, spin-polarised): from 30 s (bands at 1 k-point) to 1.9 min (bands at 285 k-points) on 16 vCPUs (AMD EPYC), summing to 6.8 min.", "BoltzTraP2, band interpolation and Boltzmann transport (18 atoms, 16 bands, 387 irreducible k-points): 7 s on 4 vCPUs (AMD EPYC).", "Together these used 1.8 vCPU-hours."]}}